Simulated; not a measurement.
{"formula": "FrYMnSe3", "space_group": "Cmcm", "property": "band gap", "method": {"name": "HSE06, without phonons or spin–orbit coupling, but for the values that name the coupling", "program": "dft", "known_error": "In our tests on eight chalcogenides of divalent manganese, HSE06 missed the measured gap by 0.3 eV on average, and was about 1 eV too narrow in the one oxide."}, "notes": ["Whether the gap is direct is judged in the zone of the magnetic cell, which is twice as large as the crystal's primitive cell and folds its bands.", "Excitations within a partly filled d shell can absorb light far below this gap.", "That is with the moments along c, and is only an estimate, since a magnet's band edges may be other states in the two methods.", "The remaining notes are on the crystal's structure and ground state.", "Nearly all the compounds of Fr from which the hull is built are copies of like elements' compounds, so a missing competing phase is likelier than usual.", "r²SCAN+rVV10 can choose the wrong magnetic order, or give one to a crystal that really has none."], "values": {"band_gap_eV": 3.0, "gap_type": "indirect, but nearly direct", "least_direct_gap_eV": 3.01, "band_gap_with_spin_orbit_eV": 2.95}, "structure": {"cell": {"a": 4.178, "b": 16.089, "c": 11.035}, "sites": [["Fr", "4c", 0, 0.2606, 0.25], ["Y", "4a", 0, 0, 0], ["Mn", "4c", 0, 0.5407, 0.25], ["Se", "4c", 0, 0.9492, 0.25], ["Se", "8f", 0, 0.3828, 0.5545]], "relaxed_in": "r²SCAN+rVV10", "starting_structure": "a guess, made by putting other elements into another crystal's structure, with its cell estimated from like compounds, by learned potentials and a fit to DFT's volumes"}, "ground_state": {"method": "r²SCAN+rVV10", "program": "dft", "energy_above_hull_meV_per_atom": 0, "band_gap_eV": 2.11, "band_gap_with_spin_orbit_eV": 2.07, "magnetic_order": "antiferromagnetic"}, "notes_on_the_results": {"notes": ["The gap with spin–orbit coupling is HSE06's, less the 0.05 eV that the coupling takes from the gap in r²SCAN+rVV10 on this structure."]}, "run_times": {"this_property": ["HSE06 single point with band energies (24 atoms, 6 k-points, bands at 3 k-points, spin-polarised): 1.9 min on 32 vCPUs (Intel Xeon)."]}}